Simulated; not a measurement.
{"formula": "RbK2GdCr2O8", "space_group": "C2", "property": "effective masses", "method": {"name": "r²SCAN+U without spin–orbit coupling or phonons, as the bare bands' conductivity masses, averaged over each edge's carriers at 300 K", "program": "The DFT code and BoltzTraP2 26.3.1"}, "notes": ["A carrier's mass is the harmonic mean over directions.", "The distance to the next band is the least at one k-point, among the states within 0.1 eV of the edge.", "A density-of-states mass is that of one band with both spins which would hold as many carriers.", "Spin–orbit coupling on its heavy atoms can change the masses markedly.", "The moments are held in their order, which a real crystal may have lost at 300 K. Another order, even of nearly the same energy, can halve or double a heavy mass.", "These masses can depend strongly on the U, and with the same U two codes differed by a quarter in one of our tests. Real carriers in such a crystal may hop as small polarons, which are left out.", "Coordinates of k are in the reciprocal axes of the conventional cell.", "The remaining notes are on the crystal's structure and ground state.", "In our tests on oxides, the gap in r²SCAN with a U missed measured ones by 0.5 eV on average, and was about as often too wide as too narrow.", "r²SCAN+U can choose the wrong magnetic order, or give one to a crystal that really has none.", "With a U, an order of the d orbitals can distort a crystal far more than it really does."], "caution": "Some of these results are doubtful; see the notes after them.", "values": {"electron_mass_mₑ": 8.4, "electron_masses_by_direction_mₑ": {"at 5° from the normal to the bc plane": 5.7, "at 5° from c": 10, "along b": 12}, "electron_density_of_states_mass_mₑ": 7.5, "effective_density_of_conduction_states_at_300_K_per_cm3": 5.1e+20, "conduction_bottom_at": "near k = (0.54, 0, 0.02)", "distance_to_the_next_conduction_band_of_its_spin_eV": 0.01, "distance_to_the_conduction_bottom_of_the_other_spin_eV": 0.79, "hole_mass_mₑ": 5.8, "hole_masses_by_direction_mₑ": {"at 3° from the normal to the bc plane": 3.2, "along b": 6.0, "at 3° from c": 25}, "hole_density_of_states_mass_mₑ": 7.7, "effective_density_of_valence_states_at_300_K_per_cm3": 5.4e+20, "valence_top_at": "zone-boundary point k = (0.5, 0.5, −0.5)", "distance_to_the_next_valence_band_of_its_spin_eV": 0.05, "distance_to_the_valence_top_of_the_other_spin_eV": 2.19}, "structure": {"cell": {"a": 10.264, "b": 5.935, "c": 7.618, "beta": 90.05}, "sites": [["Rb", "2a", 0, 0, 0], ["K", "4c", 0.1674, 0.5209, 0.3192], ["Gd", "2b", 0, 0.0199, 0.5], ["Cr", "4c", 0.1663, 0.5233, 0.7639], ["O", "4c", 0.0882, 0.2904, 0.6839], ["O", "4c", 0.0885, 0.7556, 0.6732], ["O", "4c", 0.1686, 0.5582, 0.976], ["O", "4c", 0.1792, 0.0247, 0.3252]], "relaxed_in": "r²SCAN+U (U = 1 eV on Cr)", "starting_structure": "a calculated one from the Open Quantum Materials Database"}, "ground_state": {"method": "r²SCAN+U", "program": "dft", "energy_above_hull_meV_per_atom": 73, "magnetic_order": "ferromagnetic", "kind_of_order_is_decided_in_this_method": false}, "notes_on_the_results": {"notes": ["HSE06 puts the valence top at zone-boundary point k = (1, 0, 0), so the holes' masses may differ from these.", "The gap of these bands, 0.59 eV, is well under HSE06's, 2.31, but HSE06 can overstate the gaps of such compounds, so either may be the nearer.", "The real crystal may be a metal, without these band edges.", "The remaining notes are on the crystal's structure and ground state.", "The crystal's relaxation began in space group P-3m1 with 14 atoms in the primitive cell, and didn't keep that symmetry.", "The magnetic order is undecided, since the lowest states are too close to rank with confidence."], "on_the_method": {"known_error": "We have no test on magnets or on bands as narrow as its electrons' and holes', whose masses depend strongly on the functional and the U, and whose real carriers often hop as small polarons."}}, "run_times": {"this_property": ["r²SCAN+U single point with band energies, 5 runs (14 atoms, 196 k-points, spin-polarised): from 17 s (bands at 16 k-points) to 3.3 min (bands at 320 k-points) on 16 vCPUs, summing to 8.2 min.", "BoltzTraP2, band interpolation and Boltzmann transport (14 atoms, 4 bands, 345 irreducible k-points): 5 s on 4 vCPUs (Intel Xeon).", "Together these used 2.2 vCPU-hours."]}}